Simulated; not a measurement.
{"formula": "BaCaAu10", "space_group": "Pmmm", "property": "relaxed structure and formation energy", "method": {"name": "r²SCAN", "program": "dft", "known_error": "On alloys and other crystals with few anions or none in our tests, it missed measured formation enthalpies by 0.05 eV per atom and volumes by 1.5% on average. Its competing phases and elements may have used any of our builds. Put on one zero, their energies agreed within 0.13 meV per atom in nine of ten, but about one magnetic run in fifty ended in another state."}, "notes": ["A learned potential took the relaxation's first steps, and DFT finished it. No distortion of lower symmetry was looked for, except any that an order of spins or orbitals brings, so the crystal may be unstable against one.", "The values with spin–orbit coupling rest on a further run, with no atom moved. All the others leave it out.", "The hull is built from a list of measured and predicted phases of these elements, in the same method. Most of those were relaxed by a learned potential and then loosely by DFT, which in a few left the potential's cell as it was.", "In our tests the cohesive energies of 22 transition metals missed by 0.4 eV per atom on average, and a compound carries its elements' errors in proportion.", "The states at the Fermi level are averaged over about 0.1 eV.", "A label such as Au1 counts that element's sites, in the structure's order.", "The formation energy is relative to bcc Ba, fcc Ca and fcc Au.", "Our list of phases has no other structure of this formula, so none was compared."], "structure": {"cell": {"a": 4.63, "b": 5.664, "c": 9.805}, "sites": [["Ba", "1a", 0, 0, 0], ["Ca", "1g", 0, 0.5, 0.5], ["Au", "1d", 0.5, 0, 0.5], ["Au", "1f", 0.5, 0.5, 0], ["Au", "2q", 0, 0, 0.3429], ["Au", "2r", 0, 0.5, 0.1824], ["Au", "4v", 0.5, 0.2508, 0.2531]], "relaxed_in": "r²SCAN", "before_relaxation": {"source": "a calculated one from the Alexandria database", "space_group": "Pmmm", "cell": {"a": 4.67, "b": 5.703, "c": 9.965}, "sites": [["Ba", "1a", 0, 0, 0], ["Ca", "1g", 0, 0.5, 0.5], ["Au", "1d", 0.5, 0, 0.5], ["Au", "1f", 0.5, 0.5, 0], ["Au", "2q", 0, 0, 0.3438], ["Au", "2r", 0, 0.5, 0.183], ["Au", "4v", 0.5, 0.2502, 0.2523]]}}, "values": {"formation_energy_eV_per_atom": -0.461, "energy_above_hull_meV_per_atom": 3, "cohesive_energy_eV_per_atom": 3.66, "band_gap_eV": 0.0, "states_at_fermi_level_per_eV_per_atom": 0.34, "unenhanced_sommerfeld_coefficient_mJ_per_K2_per_mol_of_atoms": 0.8, "density_g_per_cm3": 13.87, "volume_Å3_per_atom": 21.43, "magnetic_order": "none", "formation_energy_with_spin_orbit_eV_per_atom": -0.468, "band_gap_with_spin_orbit_eV": 0.0, "states_at_fermi_level_with_spin_orbit_per_eV_per_atom": 0.36, "dimensions_of_bonding": 3, "is_polar": false, "nearest_neighbours_Å": {"Au–Au": 2.78, "Ca–Au": 3.11, "Ba–Au": 3.35}, "neighbours": {"Ba": "18 Au at 3.35 to 3.68 Å", "Ca": "18 Au (6 at 3.11 to 3.22 and 12 at 3.63 to 3.66 Å)", "Au1": "8 Au (4 at 2.78 and 4 at 2.81 Å) and 4 Ca at 3.66 Å [distorted icosahedron]", "Au2": "8 Au (4 at 2.85 and 4 at 2.93 Å) and 4 Ba at 3.66 Å [icosahedron]", "Au3": "9 Au at 2.78 to 3.24 Å, 2 Ca at 3.22 Å and 1 Ba at 3.36 Å", "Au4": "9 Au at 2.80 to 3.58 Å, 1 Ca at 3.11 Å and 2 Ba at 3.35 Å", "Au5": "8 Au at 2.80 to 2.86 Å, 2 Ca at 3.63 Å and 2 Ba at 3.68 Å [icosahedron]"}, "lowest_mixture_of_other_formulas": [{"formula": "BaAu5", "space_group": "P6/mmm", "share_of_atoms": 0.5, "formation_energy_eV_per_atom": -0.486, "structure_is_from": "the Materials Project"}, {"formula": "CaAu6", "space_group": "C2/c", "share_of_atoms": 0.35, "formation_energy_eV_per_atom": -0.388, "structure_is_from": "OQMD"}, {"formula": "Ca2Au7", "space_group": "Cmcm", "share_of_atoms": 0.15, "formation_energy_eV_per_atom": -0.571, "structure_is_by_analogy": true}], "energy_above_that_mixture_meV_per_atom": 3}, "notes_on_the_results": {"notes": ["The relaxed crystal is itself among the listed phases, one from Alexandria.", "No lower state came from starting with parallel spins."]}, "run_times": {"relaxation_and_ground_state": ["The learned potential PET-MAD, first guess at the structure, which DFT may not use (12 atoms): 14 s on 4 vCPUs (AMD EPYC).", "r²SCAN single point, 5 runs (12 atoms): from 15 s (40 k-points, spin-polarised) to 51 s (336 k-points) on 4 vCPUs, summing to 2.6 min.", "r²SCAN relaxation, 2 runs (12 atoms): 13 s (150 k-points, 5 steps) and 16 s (336 k-points, 4 steps) on 16 vCPUs (AMD EPYC).", "r²SCAN single point with band energies (12 atoms, 180 k-points, bands at 177 k-points): 17 s on 16 vCPUs (AMD EPYC).", "r²SCAN single point with density of states (12 atoms, 105 k-points, 840-point k-mesh for the density of states): 13 s on 16 vCPUs (AMD EPYC).", "r²SCAN+SOC single point with density of states (12 atoms, 105 k-points, 840-point k-mesh for the density of states): 59 s on 16 vCPUs (AMD EPYC).", "Together these used 43 vCPU-minutes."]}}